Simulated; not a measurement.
{"formula": "CsPbPuS3", "space_group": "P2_1/m", "property": "relaxed structure and formation energy", "method": {"name": "r²SCAN+rVV10", "program": "dft", "known_error": "On compounds of Pa to Cm in our tests, with or without rVV10, it missed over 50 measured formation enthalpies by 0.07 to 0.08 eV per atom and 147 volumes by 2.2% on average."}, "notes": ["A learned potential took the relaxation's first steps, and DFT finished it. No distortion of lower symmetry was looked for, except any that an order of spins or orbitals brings, so the crystal may be unstable against one.", "The values with spin–orbit coupling rest on a further run, with no atom moved and the spins started along c. All the others leave it out. With Pa to Cm we haven't tested the coupling's effect on the formation energy against measurement, and it can differ much between functionals and between programs.", "The hull is built from a list of measured and predicted phases of these elements, in the same method. Most of those were relaxed by a learned potential and then loosely by DFT, which in a few left the potential's cell as it was.", "In our tests the cohesive energies of Th to Cm missed by up to 1 eV per atom.", "Without spin–orbit coupling, which lowers free atoms of Tl, Pb, Bi and Po, the cohesive energy is too high.", "The density takes Pu's mass number as 244.", "A label such as S1 counts that element's sites, in the structure's order.", "The formation energy is relative to bcc Cs, fcc Pb, distorted δ-Pu (not its usual form, antiferromagnetic in r²SCAN+rVV10, unlike the real metal) and orthorhombic S₈.", "Our list of phases has no other structure of this formula, so none was compared.", "A partly filled 5f shell has several states in r²SCAN, and a calculation can end in one that is up to 0.1 eV per atom above the lowest, with another gap and another ranking of the magnetic orders.", "The moments on plutonium are the spins alone, without the orbital moment, which opposes the spin and is usually as large or larger. The real moments on plutonium, and their order, may be quite different, or they may vanish. With five 5f electrons plutonium's real moment is about 1 μB at most, and with six it is zero, so a larger spin here doesn't mean a larger real moment.", "Plutonium has no stable isotope, so this crystal is radioactive.", "Its two gaps alone don't show whether spin–orbit coupling has inverted the bands.", "With spin–orbit coupling a gap in r²SCAN+rVV10 is usually too narrow, unless the bands are inverted, so it needn't be nearer the real one than the gap without.", "r²SCAN+rVV10 can choose the wrong magnetic order, or give one to a crystal that really has none."], "caution": "Some of these results are doubtful; see the notes after them.", "structure": {"cell": {"a": 8.194, "b": 4.119, "c": 12.009, "beta": 114.69}, "sites": [["Cs", "2e", 0.0952, 0.25, 0.1695], ["Pb", "2e", 0.2476, 0.25, 0.5262], ["Pu", "2e", 0.5979, 0.25, 0.1632], ["S", "2e", 0.1507, 0.25, 0.7177], ["S", "2e", 0.6513, 0.25, 0.9464], ["S", "2e", 0.5258, 0.25, 0.3708]], "relaxed_in": "r²SCAN+rVV10", "before_relaxation": {"source": "a calculated one from the Alexandria database", "space_group": "P2_1/m", "cell": {"a": 8.81, "b": 4.163, "c": 12.072, "beta": 107.84}, "sites": [["Cs", "2e", 0.2033, 0.25, 0.2276], ["Pb", "2e", 0.1742, 0.25, 0.5856], ["Pu", "2e", 0.6343, 0.25, 0.1403], ["S", "2e", 0.1375, 0.25, 0.7982], ["S", "2e", 0.5828, 0.25, 0.9066], ["S", "2e", 0.6201, 0.25, 0.3703]]}}, "values": {"formation_energy_eV_per_atom": -1.473, "energy_above_hull_meV_per_atom": 54, "cohesive_energy_eV_per_atom": 4.28, "band_gap_eV": 0.64, "gap_is_direct": false, "least_direct_gap_eV": 0.7, "density_g_per_cm3": 6.14, "volume_Å3_per_atom": 30.69, "magnetic_order": "ferromagnetic", "kind_of_order_is_decided_in_this_method": false, "net_moment_μB_per_formula_unit": 5.0, "formation_energy_with_spin_orbit_eV_per_atom": -1.428, "band_gap_with_spin_orbit_eV": 0.42, "dimensions_of_bonding": 3, "is_polar": false, "nearest_neighbours_Å": {"Pb–S": 2.7, "Pu–S": 2.79, "Cs–S": 3.34}, "neighbours": {"Cs": "6 S at 3.34 to 3.59 Å", "Pb": "3 S (2 at 2.70 and 1 at 2.73 Å) [PbS₃ trigonal pyramid]", "Pu": "6 S at 2.79 to 2.84 Å [PuS₆ octahedron, angles 86 to 96°]", "S1": "1 Pb at 2.73 Å, 2 Pu at 2.84 Å and 2 Cs at 3.52 Å", "S2": "3 Pu (2 at 2.81 and 1 at 2.82 Å) and 3 Cs (1 at 3.50 and 2 at 3.59 Å)", "S3": "2 Pb at 2.70 Å, 1 Pu at 2.79 Å and 1 Cs at 3.34 Å"}, "shortest_distances_of_other_pairs_Å": {"Cs–Pb": 3.93, "Pb–Pu": 3.98}, "lowest_mixture_of_other_formulas": [{"formula": "CsPuS2", "space_group": "P6_3/mmc", "share_of_atoms": 0.667, "formation_energy_eV_per_atom": -1.956, "structure_is_from": "Alexandria"}, {"formula": "PbS", "space_group": "Fm-3m", "share_of_atoms": 0.333, "formation_energy_eV_per_atom": -0.671, "structure_is_from": "the Materials Project"}], "energy_above_that_mixture_meV_per_atom": 54}, "notes_on_the_results": {"notes": ["The crystal's relaxation moved far from the starting structure.", "Through its 3 S, Pb shares edges with 2 Pu, and corners with 2 Pb (Pb–S–Pb 99°). Through its 6 S, Pu shares edges with 2 Pb and 4 Pu. That count leaves out Cs.", "The strongest bonds, judged by their lengths, form a three-dimensional network only if contacts that aren't among the listed neighbours are counted too, of which the shortest is Cs–Pb at 3.93 Å.", "The magnetic order is undecided, since the lowest states are too close to rank with confidence.", "The band gap is indirect, from Γ to the zone-boundary point k = (0.5, 0.5, −0.5). Both edges of the gap belong to the majority spin. The least direct gap within one spin lies at the zone-boundary point k = (0.5, 0, −0.5). r²SCAN puts the filled 5f levels of plutonium too high and the empty ones too low, so the real gap may be much wider than r²SCAN's. Here k is in the reciprocal axes of the conventional cell."]}, "run_times": {"relaxation_and_ground_state": ["The learned potential PET-OMat, first guess at the structure, which DFT may not use (12 atoms): 12 s on 4 vCPUs (AMD EPYC).", "r²SCAN+rVV10 single point (12 atoms, 24 k-points, spin-polarised): 3.2 min on 4 vCPUs (Intel Xeon).", "r²SCAN+rVV10 single point, 26 runs (spin-polarised): from 21 s (12 atoms, 120 k-points, light settings) to 7.2 min (24 atoms, 96 k-points) on 16 vCPUs, summing to 47 min.", "r²SCAN+rVV10 single point (48 atoms, 48 k-points, spin-polarised): 49 min on 32 vCPUs (Intel Xeon).", "r²SCAN+rVV10 relaxation, 2 runs (12 atoms, 48 k-points, spin-polarised): 65 s (2 steps) and 14 min (23 steps) on 16 vCPUs (Intel Xeon).", "r²SCAN+rVV10 single point, with its SCF unconverged (48 atoms, 48 k-points, spin-polarised): 39 min on 16 vCPUs (Intel Xeon).", "r²SCAN+rVV10 single point with band energies, 3 runs (12 atoms, spin-polarised): from 46 s (36 k-points, bands at 15 k-points) to 2.4 min (192 k-points, bands at 132 k-points) on 16 vCPUs, summing to 4.1 min.", "r²SCAN+rVV10+SOC single point with band energies, 2 runs (12 atoms, 36 k-points): 5.2 min (bands at 15 k-points) and 15 min (with a search for the band edges over many further k-points) on 16 vCPUs (Intel Xeon).", "Together these used 60 vCPU-hours."]}}